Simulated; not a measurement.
{"material": "amorphous Hf₂Si₂O₅N₂", "defect": "interstitial B", "method": "These results are calculated by density functional theory, in the hybrid HSE06 unless a key names another functional. The film is modelled by 6 periodic cells, with no surface, which were chosen from 12 for a low energy, a wide gap and few dangling bonds. First the learned potential PET-MAD-S 1.6 quenched them from the melt at about 70 K/ps, with springs to keep hot anions from pairing. r²SCAN then aged each by keeping whichever of over 100 local disturbances lowered it, and r²SCAN+rVV10 relaxed it to zero stress. Plain r²SCAN then relaxed its atoms once more. Each site is a random hollow of a cell. The film only relaxes about the defect, and isn't melted or annealed with it, so an impurity that was there during growth may be bonded otherwise. The search can move the defect by a bond or more, and to another place at each charge. Our plane-wave PAW DFT code relaxed each charge at fixed volume and spin, first in r²SCAN (500 eV) from distorted starts and from the neighbouring charges' structures, and then in HSE06 (450 eV) from the best of those, at Γ. Spin–orbit coupling and zero-point motion are left out. Charged cells have Kumagai and Oba's correction, and vertical levels that of Gake et al., both in our own code, with the film's dielectric constants from perturbation theory in r²SCAN, at Γ in one to three of its cells.", "known_error": "In our tests, mostly on vacancies, H and main-group guests in oxides and nitrides, a site's thermodynamic level in HSE06 moved by 0.05 eV in VASP at the same structures (root mean square), by 0.2 in a cell four times as large, and by 0.2 with 60% more starts, which moved a mean of six sites by 0.1. Most hardly moved, and a few by 1 eV or more. Those starts moved HSE06's vertical levels by 0.4 eV, and formation energies in both HSE06 and r²SCAN by 0.2, apart from two sites in Si₃N₄. Where we compared them, HSE06's gaps of such cells lay from about 1.5 eV under measured ones (SiO₂ and AlN) to about 1 over (Nb₂O₅), so whether a level near an edge is in a real film's gap isn't settled.", "check_against_measurements": "We found no measured level of an identified defect in an amorphous nitride. In HSE06, eleven vertical levels in amorphous oxides were 0.9 eV from measured absorption, photoemission and detrapping energies (root mean square), which misses our bar of 0.6, though an absorption also has the attraction that these leave out. The error in a change was 1.2 eV, against 2.1 for predicting none. HSE06's thermodynamic levels in two silicate glasses failed against redox potentials in melts: under 80% of pairs were in order, and changes were worse than predicting none. A melt compensates each charge and these cells don't, and the errors follow the defect's charge, by about 1 eV for each unit.", "definitions": "A level is the Fermi level at which two relaxed charges are equal in energy, whatever barrier lies between them. A vertical level keeps the atoms of its first charge, and has no attraction between electron and hole. Each method's edges are its own highest filled and lowest empty levels of the same cell with nothing added. They can be tail states, and they and the film's own traps can lie on the miscoordinated atoms that a fast quench leaves. U is the level at which a charge gains an electron less that at which it loses one. It is given only at sites where every carrier is on or beside the defect, and the spin on the B changes in both steps with no bond between anions made or broken, so its mean needn't be the difference of the mean levels. A carrier counts as spread if under about half of it lies in a sphere of 15 atoms' volume. So small a cell can't hold a shallow, hydrogen-like state. A state with no unpaired electron is spin-restricted. Each method has its own state of each charge, which is the lowest that it found, except that one with a spread carrier has to be 0.7 eV lower to count, and one with a carrier trapped elsewhere 0.5 eV. Charges that weren't tried can be lower, as the film itself can trap further carriers. A bond is any contact within 0.45 Å of the covalent radii's sum that no third atom bridges at over 80°. Formation energies have the Fermi level at the method's own valence edge, and exchange atoms with α-rhombohedral B. They leave out what the glass itself gained, where undoing the defect shows a gain. If the B held all the change, its formal valence would be the charge. An atom's spin or share is that in its Voronoi cell.", "charges_tried": ["+3", "+2", "+1"], "site": "6 of 6", "place_angstrom": [2.44, 9.48, 2.5], "the_host_cells_atoms_by_number_of_bonds_in_r2scan": {"Hf": {"5": 5, "6": 11, "7": 4}, "N": {"3": 12, "4": 8}, "O": {"2": 18, "3": 31, "4": 1}, "Si": {"4": 18, "5": 2}}, "structure_before_relaxing_made_from_the_r2scan_host": {"lattice_angstrom": [[11.024, -0.077, -0.093], [-0.079, 11.324, 0.432], [-0.09, 0.417, 10.899]], "positions_angstrom": {"Hf1": [6.09, 1.53, 8.98], "Hf2": [8.43, 10.49, 3.09], "Hf3": [1.58, 3.59, 2.9], "Hf4": [5.06, 10.51, 1.46], "Hf5": [4.3, 9.34, 9.01], "Hf6": [10.62, 0.95, 1.78], "Hf7": [9.83, 2.17, 5.11], "Hf8": [8.04, 10.81, 10.85], "Hf9": [10.64, 4.67, 10.72], "Hf10": [9.04, 4.27, 2.69], "Hf11": [8.97, 3.08, 8.25], "Hf12": [4.2, 6.08, 1.06], "Hf13": [1.22, 7.35, 8.74], "Hf14": [5.39, 2.86, 1.69], "Hf15": [4.66, 0.62, 5.71], "Hf16": [7.58, 7.58, 1.77], "Hf17": [5.88, 6.02, 4.32], "Hf18": [6.83, 9.03, 6.54], "Hf19": [0.62, 0.16, 7.28], "Hf20": [3.32, 4.26, 9.53], "N21": [4.47, 4.18, 0.36], "N22": [9.35, 8.42, 0.52], "N23": [6.38, 4.64, 5.89], "N24": [2.34, 3.89, 4.8], "N25": [6.11, 8.58, 8.34], "N26": [2.77, 8.55, 7.94], "N27": [10.35, 4.59, 8.78], "N28": [3.22, 1.87, 6.71], "N29": [10.28, 10.21, 2.36], "N30": [0.1, 7.03, 10.56], "N31": [4.55, 11.36, 8.29], "N32": [3.53, 11.46, 4.35], "N33": [8.59, 0.63, 0.89], "N34": [2.95, 11.33, 1.57], "N35": [6.99, 7.4, 5.27], "N36": [7.08, 9.57, 1.71], "N37": [0.62, 6.29, 7.1], "N38": [1.99, 0.59, 9.16], "N39": [8.11, 6.02, 3.23], "N40": [8.09, 1.12, 8.86], "O41": [8.86, 3.36, 10.31], "O42": [8.59, 8.53, 3.56], "O43": [5.82, 3.94, 3.45], "O44": [9.76, 11.42, 6.86], "O45": [5.31, 10.02, 5.45], "O46": [4.89, 7.45, 10.23], "O47": [0.99, 9.53, 0.45], "O48": [0.25, 1.16, 10.98], "O49": [2.34, 5.95, 9.48], "O50": [0.98, 5.07, 1.56], "O51": [7.14, -0.26, 6.49], "O52": [7.63, 3.17, 1.69], "O53": [4.08, 6.22, 5.09], "O54": [8.42, 1.95, 6.56], "O55": [4.57, 9.25, 2.95], "O56": [1.57, 3.82, 7.44], "O57": [10.68, 3.61, 3.78], "O58": [8.69, 10.21, 8.87], "O59": [9.91, 6.76, 5.06], "O60": [10.83, 1.75, 8.39], "O61": [9.41, 0.84, 3.57], "O62": [9.27, 7.57, 8.9], "O63": [6.63, 5.94, 8.47], "O64": [1.45, 6.4, 4.51], "O65": [0.75, 8.58, 5.9], "O66": [3.11, 8.83, 5.13], "O67": [4.48, 4.62, 7.97], "O68": [5.93, 1.95, 5.16], "O69": [1.47, 3.31, 10.19], "O70": [11.08, 9.4, 8.26], "O71": [7.42, 7.37, 10.6], "O72": [0.76, 1.85, 5.85], "O73": [6.83, 3.38, 8.17], "O74": [10.47, 2.99, 1.45], "O75": [3.44, 2.48, 2.37], "O76": [6.36, 2.54, 10.73], "O77": [8.83, 8.86, 6.69], "O78": [1.34, 1.47, 2.88], "O79": [6.04, 11.15, 10.55], "O80": [9.16, 5.91, 11.56], "O81": [8.17, 3.26, 4.29], "O82": [3.55, 10.05, 10.79], "O83": [10.08, 3.82, 6.45], "O84": [5.72, 6.71, 2.21], "O85": [4.07, 2.23, 9.29], "O86": [0.35, 7.68, 2.18], "O87": [5.6, 0.86, 1.91], "O88": [3.16, 5.25, 2.84], "O89": [2.58, 7.16, 0.89], "O90": [2.0, 10.73, 6.64], "Si91": [8.4, 0.37, 7.3], "Si92": [9.38, 7.33, 10.55], "Si93": [3.4, 1.16, 8.24], "Si94": [4.08, 9.84, 4.34], "Si95": [0.16, 4.71, 7.44], "Si96": [0.42, 7.02, 5.6], "Si97": [2.19, 9.13, 6.43], "Si98": [6.04, 4.7, 7.55], "Si99": [2.03, 2.91, 6.14], "Si100": [2.28, 10.51, 0.27], "Si101": [2.82, 5.51, 4.44], "Si102": [0.88, 1.87, 9.71], "Si103": [1.08, 6.67, 1.13], "Si104": [9.5, 8.98, 8.13], "Si105": [6.31, 7.25, 9.37], "Si106": [10.78, 8.97, 1.37], "Si107": [2.92, 0.9, 2.57], "Si108": [7.98, 2.14, 0.44], "Si109": [8.48, 7.16, 4.46], "Si110": [6.6, 3.36, 4.82], "B111": [2.44, 9.48, 2.5]}}, "gap_in_hse06_ev": 4.27, "gap_in_r2scan_ev": 3.34, "levels": [{"charges": "+3/+2", "above_valence_edge_in_hse06_ev": 2.68, "below_conduction_edge_in_hse06_ev": 1.59, "above_valence_edge_in_r2scan_ev": 2.09}, {"charges": "+2/+1", "above_valence_edge_in_hse06_ev": 1.57, "below_conduction_edge_in_hse06_ev": 2.7, "above_valence_edge_in_r2scan_ev": 1.05}, {"charges": "+3/+1", "above_valence_edge_in_hse06_ev": 2.12, "below_conduction_edge_in_hse06_ev": 2.15, "above_valence_edge_in_r2scan_ev": 1.57}], "vertical_levels": [{"from_charge": "+2", "to_charge": "+3", "above_valence_edge_in_hse06_ev": 0.79, "below_conduction_edge_in_hse06_ev": 3.49}, {"from_charge": "+2", "to_charge": "+1", "above_valence_edge_in_hse06_ev": 3.78, "below_conduction_edge_in_hse06_ev": 0.49}], "u_by_charge_in_hse06_ev": {"+2": -1.11}, "states_in_hse06": [{"charge": "+3", "unpaired_electrons": 0, "lowest_of_the_charges_tried_at_fermi_levels": "below 2.12 eV", "formation_energy_in_r2scan_ev": -2.8, "correction_included_in_hse06_ev": 1.42, "bonds_of_the_added_B": "O at 1.37, O at 1.42, N at 1.43 Å", "unpaired_electrons_tried_in_either_method": [0], "starts": {"HSE06": 3, "r²SCAN": 12}, "largest_force_ev_per_angstrom": 0.014, "relaxed_positions_of_atoms_that_moved_over_0.15_angstrom": {"Hf2": [8.71, 10.19, 3.31], "Hf4": [5.7, 10.5, 1.58], "Hf5": [4.3, 9.3, 9.21], "Hf6": [10.45, 1.04, 1.83], "Hf8": [8.25, 10.86, 10.83], "Hf9": [10.52, 4.76, 10.71], "Hf16": [7.77, 7.35, 1.75], "N29": [10.35, 10.26, 2.2], "N31": [4.55, 11.34, 8.45], "N34": [2.59, 11.03, 1.73], "N35": [7.07, 7.49, 5.16], "N36": [7.34, 9.49, 1.93], "N37": [0.79, 6.14, 7.1], "N38": [1.93, 0.74, 9.15], "O41": [8.7, 3.54, 10.25], "O42": [9.01, 8.26, 3.48], "O45": [5.38, 10.01, 5.21], "O47": [0.89, 9.54, 0.25], "O48": [0.44, 1.25, 10.99], "O55": [4.14, 9.41, 2.77], "O56": [1.59, 3.65, 7.52], "O59": [9.95, 6.61, 5.23], "O61": [9.47, 0.71, 3.61], "O65": [0.79, 8.46, 6.02], "O69": [1.43, 3.46, 10.23], "O74": [10.35, 3.01, 1.35], "O75": [3.37, 2.37, 2.25], "O77": [8.78, 8.98, 6.58], "O79": [6.24, 11.09, 10.61], "O80": [9.07, 6.1, 11.61], "O82": [3.9, 9.95, 11.35], "Si100": [1.6, 10.97, 0.31], "Si102": [0.84, 2.11, 9.59], "Si107": [2.79, 0.88, 2.66], "Si109": [8.59, 7.05, 4.51], "B111": [3.39, 9.85, 1.65]}}, {"charge": "+2", "unpaired_electrons": 1, "carriers": "on or beside the defect", "formation_energy_in_r2scan_ev": -0.71, "correction_included_in_hse06_ev": 0.64, "bonds_of_the_added_B": "N at 1.45, O at 1.45, O at 1.48, Hf at 2.47 Å", "atoms_with_most_spin": [{"atom": "B111", "spin": 0.36}, {"atom": "Hf4", "spin": 0.3, "from_the_added_atom_angstrom": 2.5, "bonds": "O at 1.92, N at 2.04, O at 2.11, O at 2.32, O at 2.44, B at 2.47, N at 2.54 Å"}], "other_minima": [{"uncorrected_energy_over_this_in_hse06_ev": 0.24, "unpaired_electrons": 1}, {"uncorrected_energy_over_this_in_hse06_ev": 0.27, "unpaired_electrons": 1, "carriers": "some trapped elsewhere in the film"}], "unpaired_electrons_tried_in_either_method": [1], "starts": {"HSE06": 3, "r²SCAN": 22}, "largest_force_ev_per_angstrom": 0.041, "relaxed_positions_of_atoms_that_moved_over_0.15_angstrom": {"Hf2": [8.83, 10.13, 3.46], "Hf4": [6.12, 11.08, 1.77], "Hf8": [8.3, 10.81, 10.81], "Hf14": [5.35, 3.01, 1.88], "Hf16": [7.7, 7.48, 1.83], "N23": [6.5, 4.7, 5.99], "N29": [10.37, 10.21, 2.24], "N34": [2.72, 11.25, 1.7], "N35": [7.1, 7.52, 5.15], "N36": [7.4, 9.54, 2.12], "N37": [0.75, 6.18, 7.14], "O41": [8.65, 3.47, 10.26], "O42": [9.14, 8.2, 3.53], "O43": [5.83, 4.01, 3.59], "O45": [5.4, 10.05, 5.21], "O47": [0.89, 9.48, 0.27], "O48": [0.49, 1.06, 10.98], "O52": [7.54, 3.28, 1.64], "O55": [4.47, 9.68, 2.59], "O59": [9.93, 6.53, 5.28], "O61": [9.57, 0.72, 3.6], "O65": [0.84, 8.44, 5.89], "O66": [3.17, 8.89, 5.0], "O68": [5.91, 2.05, 5.35], "O73": [6.73, 3.3, 8.26], "O74": [10.3, 2.96, 1.35], "O76": [6.22, 2.25, 10.95], "O79": [6.31, 10.98, 10.65], "O82": [3.38, 10.19, 11.03], "O87": [5.82, 1.2, 2.55], "Si94": [4.07, 9.98, 4.22], "Si96": [0.48, 6.88, 5.65], "Si100": [1.9, 10.74, 0.26], "Si107": [2.8, 0.96, 2.65], "Si109": [8.61, 7.02, 4.53], "B111": [3.79, 10.31, 1.44]}}, {"charge": "+1", "unpaired_electrons": 0, "carriers": "on or beside the defect", "lowest_of_the_charges_tried_at_fermi_levels": "above 2.12 eV", "formation_energy_in_r2scan_ev": 0.33, "correction_included_in_hse06_ev": 0.21, "bonds_of_the_added_B": "N at 1.37, O at 1.39, Si at 1.90 Å", "other_minima": [{"uncorrected_energy_over_this_in_hse06_ev": 0.55, "unpaired_electrons": 0}], "unpaired_electrons_tried_in_either_method": [0, 2], "starts": {"HSE06": 2, "r²SCAN": 32}, "largest_force_ev_per_angstrom": 0.018, "relaxed_positions_of_atoms_that_moved_over_0.15_angstrom": {"Hf4": [5.39, 10.57, 1.73], "Hf5": [4.31, 9.33, 9.18], "Hf15": [4.86, 0.59, 5.8], "Hf19": [0.54, 0.12, 7.09], "N22": [9.18, 8.28, 0.57], "N29": [10.32, 10.21, 2.21], "N32": [3.65, 11.45, 4.49], "N33": [8.72, 0.7, 0.83], "N34": [3.32, 11.26, 1.81], "N36": [7.26, 9.6, 1.79], "N38": [1.79, 0.69, 8.83], "O44": [9.64, 11.5, 6.75], "O45": [5.29, 9.94, 5.64], "O47": [0.41, 9.42, -0.02], "O48": [0.51, 1.08, 10.85], "O55": [4.8, 9.24, 3.14], "O60": [10.61, 1.79, 8.38], "O61": [9.58, 0.84, 3.51], "O71": [7.38, 7.18, 10.65], "O74": [10.67, 2.91, 1.34], "O79": [6.14, 11.27, 10.72], "O82": [3.97, 9.99, 11.16], "O87": [5.92, 0.96, 2.14], "Si100": [1.42, 10.65, -0.13], "Si102": [0.8, 2.02, 9.49], "Si106": [10.61, 8.86, 1.27], "Si107": [3.07, 0.9, 2.72], "B111": [3.06, 10.4, 0.78]}}]}